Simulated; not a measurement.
{"material": "Pnma NdBO₃(011) on Fdd2 PdF₄(100)", "family": "junctions of semiconductors and insulators", "design": {"substrate": "PdF4", "film": "NdBO3", "fit": 1}, "method": "One abrupt interface between two stoichiometric slabs in vacuum, at 0 K, with the film strained to the substrate. Indices are on the axes of each space group's standard setting. Each crystal was relaxed beforehand in r²SCAN+rVV10 in VASP. The learned potential PET-MAD ranked its faces and endings, and with D3 chose the arrangement, and but for magnetic metals and some other magnets set the film's thinning and inner displacements and each slab's far face, which DFT holds as they are. r²SCAN+rVV10 in our DFT code (PAW, 480 eV, dipole correction) relaxed up to 6 Å on each side of the interface, and the same atoms of each slab alone, for up to three pairs of endings. The values are those of the pair with the highest work of separation less the cost of its two cuts, which is the potential's less what the bare slabs gain in DFT. Band edges are those of the unstrained bulk crystals in HSE06, plus any spin–orbit shift from r²SCAN in VASP, lined up by the atoms' potentials in each slab's middle, and followed to the interface along any field there.", "check_against_measurements": {"summary": "The valence offsets were compared with published measurements on 103 pairs, whatever face was measured, and the conduction offsets on 40, many of them derived from measured gaps. They were 0.91 and 0.93 eV off (root mean square). Half of the valence offsets were within 0.38 eV, but 19 missed by over 1 eV, and the worst by 3.9 eV. Sorted afterwards, those with a face that is said to be made neutral by a partly filled plane, or with a warning of a field, did no better than predicting no change, and those with a gap of over 6 eV were about 1.2 eV off. The work and the dipole are unchecked. About a fifth of the library was added after this comparison: most of its magnets, ordered alloys and semimetals, every crystal of over 24 atoms, and those with Pr, Nd or a noble gas.", "properties": {"valence offset": {"bar": "missed, with a mean error in a change of 0.92 eV, against a bar of 0.35 and 1.76 for predicting no change", "least_change_taken_as_resolved": "0.95 eV"}, "conduction offset": {"bar": "missed, with a mean error in a change of 0.70 eV, against a bar of 0.35 and 1.42 for predicting no change", "least_change_taken_as_resolved": "0.95 eV"}}}, "warnings": ["The 4f electrons of Nd are held in the core, as for a trivalent atom, by pslibrary's PAW files with an added f projector that was set by agreement with VASP.", "In real NdBO₃, 4f levels can lie inside this gap, which may then be narrower by half an eV or more, and neither code has them.", "Nothing tests how far the two crystals would react in time, or whether this interface could be grown. Other faces, endings or oxygen contents can give very different values."], "caution": "Some of these results are doubtful; see the notes after them.", "substrate": {"formula": "PdF4", "space_group": "Fdd2", "lattice_lengths_A": [9.1, 9.437, 5.586], "face": "(100)", "cells_in_the_ending": 1, "outer_planes_before_relaxing": "F₂, Pd at 1.2 Å, F₄ at 2.4 Å (the cut goes through a plane of F₄, and leaves it partly filled, with F₂)", "on_the_relaxed_bare_face": "each element's outermost atom lies at a depth of 0.0 Å for F and 1.4 Å for Pd", "hse06_gap_eV": 2.96, "r2scan_rvv10_gap_without_spin_orbit_coupling_eV": 1.27, "spin_orbit_coupling_included": true, "bare_ionisation_energy_eV": 12.15, "bare_electron_affinity_eV": 9.2}, "film": {"formula": "NdBO3", "space_group": "Pnma", "lattice_lengths_A": [5.695, 5.04, 8.076], "face": "(011)", "cells_in_the_ending": 1, "outer_planes_before_relaxing": "Nd₂O₂, O₄ at 0.7 Å, B₄ at 1.4 Å, O₄ at 2.2 Å", "on_the_relaxed_bare_face": "each element's outermost atom lies at a depth of 0.0 Å for O, 0.2 Å for Nd and 1.3 Å for B", "note": "The lattice lengths are the unstrained crystal's, and the bare levels the strained film's.", "hse06_gap_eV": 6.42, "r2scan_rvv10_gap_without_spin_orbit_coupling_eV": 5.26, "spin_orbit_coupling_included": true, "bare_ionisation_energy_eV": 5.64, "bare_electron_affinity_eV": -0.78}, "fit": "1 cell of NdBO₃(011) on 2 of PdF₄(100), with [100] along [001], in 52.7 Å² and 200 atoms; the film is strained by −0.9% and −1.9% in the plane and +1.0% along its normal", "values": {"valence_offset_eV": 1.0, "conduction_offset_eV": 4.47, "work_of_separation_J_per_m2": 1.26, "shortest_distance_across_A": 2.4, "interface_dipole_eV": -5.51, "alignment": "staggered (type II), with the lower conduction edge in PdF₄ and the higher valence edge in NdBO₃"}, "standard_errors": {}, "definitions": {"valence_offset_eV": "The film's valence edge less the substrate's.", "conduction_offset_eV": "The film's conduction edge less the substrate's.", "work_of_separation_J_per_m2": "The energy to part the interface into two relaxed slabs, with the film still strained.", "shortest_distance_across_A": "The shortest distance between an atom of the substrate and one of the film.", "interface_dipole_eV": "How far joining raises the film's levels against the substrate's, from where a common vacuum level puts them."}, "search": ["the learned potential PET-MAD, with D3's dispersion, relaxed 32 placings, and has a work of separation of 1.91 J/m² for this one", "PdF₄ ends, before relaxing and in one cell of its face, in F₂, Pd at 1.2 Å, F₄ at 2.4 Å (the cut goes through a plane of F₄, and leaves it partly filled, with F₂)", "NdBO₃ ends, before relaxing and in one cell of its face, in Nd₂O₂, O₄ at 0.7 Å, B₄ at 1.4 Å, O₄ at 2.2 Å", "the potential has no spin, and was given La in place of Nd"], "other_endings": [], "bonding": "shortest distance across 2.40 Å (Nd–F, the film's atom first); contacts within 1.17 times their covalent radii and 0.7 Å of both atoms' shortest: Nd–F 9.5 per nm² at 2.40–2.55 Å", "structure": {"cell_A": [[-2.845, 4.807, 0.0], [-8.121, -4.807, 0.0], [0.0, 0.0, 60.48]], "symbols": "F F Pd F F F F Pd F F F F Pd F F F F Pd F F F F Pd F F F F Pd F F F F Pd F F F F Pd F F F F Pd F F F F Pd F F F F Pd F F F F Pd F F F F Pd F F F F Pd F F F F Pd F F F F Pd F F F F Pd F F F F Pd F F F F Pd F F F F Pd F F Nd Nd O O O O O O B B B B O O O O O O Nd Nd Nd Nd O O O O O O B B B B O O O O O O Nd Nd Nd Nd O O O O O O B B B B O O O O O O Nd Nd Nd Nd O O O O O O B B B B O O O O O O Nd Nd Nd Nd O O O O O O B B B B O O O O O O Nd Nd", "substrate_atoms": 100, "positions_from_the_learned_potential_A": [[-2.06, 1.44, 7.49], [-8.88, -1.1, 7.83], [-9.33, -2.52, 8.89], [-1.43, 0.61, 9.99], [-2.76, 3.0, 9.57], [-4.16, 0.6, 10.15], [-8.22, -1.76, 10.34], [-2.78, 0.01, 11.24], [-6.78, -0.77, 12.35], [-2.73, 1.61, 12.17], [-8.1, -3.23, 12.5], [-9.54, -0.77, 12.49], [-0.04, 0.07, 13.56], [-2.86, 3.17, 14.62], [-1.41, 0.74, 14.63], [-8.21, -1.67, 14.78], [-4.18, 0.77, 14.78], [-6.84, -2.33, 15.84], [-2.72, 1.63, 16.9], [-6.77, -0.82, 16.9], [-9.52, -0.82, 17.05], [-8.1, -3.18, 17.05], [-9.59, -2.33, 18.11], [-1.44, 0.77, 19.17], [-2.83, 3.14, 19.18], [-4.15, 0.74, 19.33], [-8.24, -1.63, 19.33], [-2.78, 0.07, 20.39], [-6.78, -0.77, 21.45], [-2.71, 1.59, 21.45], [-8.09, -3.22, 21.6], [-9.53, -0.77, 21.6], [-8.16, -4.74, 22.66], [-2.86, 3.17, 23.72], [-1.41, 0.74, 23.73], [-8.21, -1.67, 23.88], [-4.18, 0.77, 23.88], [-6.86, -2.32, 24.94], [-2.83, 1.7, 26.2], [-6.8, -0.82, 26.03], [-9.55, -0.72, 26.61], [-8.22, -3.14, 26.07], [-9.53, -2.4, 27.37], [-1.27, 0.5, 28.03], [-2.57, 3.05, 28.87], [-2.95, 0.1, 30.15], [-7.89, -2.05, 28.42], [-1.36, -0.76, 29.52], [-0.35, 0.42, 30.58], [-6.4, -2.29, 30.47], [-7.54, 1.44, 7.49], [-3.4, -1.1, 7.83], [-6.69, 2.28, 8.89], [-6.91, 0.61, 9.99], [-5.4, -1.8, 9.57], [-9.64, 0.6, 10.15], [-5.58, 3.05, 10.34], [-8.27, 0.01, 11.24], [-1.3, -0.77, 12.35], [-8.22, 1.61, 12.17], [-5.47, 1.57, 12.5], [-4.05, -0.77, 12.49], [-5.53, 0.07, 13.56], [-5.5, -1.63, 14.62], [-6.89, 0.74, 14.63], [-5.57, 3.14, 14.78], [-9.66, 0.77, 14.78], [-4.21, 2.48, 15.84], [-8.21, 1.63, 16.9], [-4.14, 3.99, 16.9], [-4.03, -0.82, 17.05], [-5.47, 1.63, 17.05], [-4.1, -2.33, 18.11], [-6.92, 0.77, 19.17], [-5.47, -1.67, 19.18], [-9.63, 0.74, 19.33], [-5.6, 3.17, 19.33], [-8.27, 0.07, 20.39], [-4.15, 4.03, 21.45], [-8.2, 1.59, 21.45], [-5.45, 1.59, 21.6], [-4.04, -0.77, 21.6], [-5.53, 0.07, 22.66], [-5.5, -1.63, 23.72], [-6.89, 0.74, 23.73], [-5.57, 3.14, 23.88], [-9.66, 0.77, 23.88], [-4.21, 2.47, 24.94], [-5.43, -3.09, 26.11], [-4.11, 3.97, 26.0], [-3.85, -0.82, 26.22], [-5.52, 1.56, 26.12], [-4.01, -2.35, 27.25], [-7.35, 0.81, 28.35], [-5.14, -1.14, 28.36], [-8.27, -0.47, 30.56], [-5.29, 2.77, 28.42], [-6.78, -0.75, 29.41], [-5.68, 0.38, 30.47], [-4.34, 2.74, 30.9], [-10.27, -0.04, 52.88], [-6.17, 2.31, 52.88], [-7.87, 0.5, 52.99], [-1.7, -0.66, 52.98], [-5.26, -1.37, 52.31], [-2.08, 2.52, 52.29], [-7.36, -2.61, 52.27], [-4.18, 1.28, 52.25], [-6.3, -1.99, 51.69], [-3.13, 1.93, 51.67], [-1.76, -0.55, 51.62], [-7.8, 0.39, 51.64], [-0.73, 0.05, 50.93], [-6.78, 1.0, 50.94], [-2.73, -1.19, 50.88], [-8.83, -0.15, 50.9], [-3.1, 1.92, 50.26], [-6.3, -1.95, 50.28], [-8.75, -2.45, 50.12], [-4.71, -0.01, 50.12], [-8.12, 1.26, 48.69], [-4.0, 3.56, 48.65], [-5.65, 1.64, 48.49], [-7.72, -4.1, 48.48], [-3.16, 0.06, 47.96], [-7.96, -1.02, 47.94], [-5.08, -1.31, 47.87], [-1.86, 2.55, 47.85], [-4.06, -0.65, 47.23], [-8.99, -1.55, 47.22], [-7.71, -4.05, 47.1], [-5.63, 1.66, 47.12], [-6.7, -3.4, 46.46], [-4.64, 2.37, 46.48], [-0.5, 0.05, 46.38], [-6.66, 1.12, 46.39], [-8.97, -1.52, 45.84], [-4.07, -0.59, 45.85], [-6.5, -1.14, 45.71], [-2.48, 1.33, 45.73], [-5.84, 2.59, 44.31], [-9.87, 0.11, 44.29], [-3.38, 2.97, 44.18], [-5.43, -2.77, 44.16], [-0.88, 1.41, 43.64], [-5.69, 0.32, 43.62], [-2.8, 0.04, 43.55], [-7.7, -0.91, 43.53], [-1.79, 0.69, 42.91], [-6.71, -0.21, 42.9], [-5.44, -2.7, 42.79], [-3.36, 3.0, 42.8], [-4.42, -2.05, 42.15], [-2.37, 3.71, 42.17], [-6.35, -3.41, 42.06], [-4.38, 2.47, 42.08], [-6.69, -0.17, 41.53], [-1.79, 0.76, 41.54], [-4.23, 0.2, 41.39], [-8.33, -2.13, 41.41], [-3.57, 3.94, 39.99], [-7.59, 1.46, 39.97], [-9.22, -0.49, 39.86], [-3.16, -1.42, 39.85], [-6.73, -2.05, 39.32], [-3.41, 1.67, 39.31], [-8.64, -3.42, 39.24], [-5.43, 0.44, 39.22], [-7.63, -2.77, 38.6], [-4.44, 1.14, 38.58], [-3.16, -1.35, 38.47], [-9.2, -0.45, 38.48], [-2.15, -0.7, 37.83], [-8.21, 0.25, 37.85], [-4.13, -2.02, 37.81], [-10.23, -1.0, 37.79], [-4.43, 1.18, 37.22], [-7.63, -2.71, 37.23], [-1.97, 1.56, 36.9], [-6.07, -0.76, 36.96], [-9.44, 0.46, 35.48], [-5.34, 2.81, 35.46], [-6.96, 0.89, 35.42], [-0.94, -0.04, 35.41], [-4.49, -0.78, 35.06], [-9.32, -1.85, 34.91], [-6.43, -2.05, 34.78], [-3.27, 1.88, 34.71], [-5.37, -1.38, 34.19], [-2.19, 2.47, 34.08], [-0.98, 0.05, 33.99], [-6.92, 0.85, 33.99], [-7.98, -4.2, 33.46], [-5.88, 1.54, 33.44], [-2.05, -0.51, 33.38], [-7.96, 0.23, 33.41], [-2.05, 2.39, 32.74], [-5.35, -1.22, 32.85], [-7.77, -2.01, 32.56], [-3.9, 0.7, 32.37]], "relaxed_positions_A": [[-2.06, 1.44, 7.49], [-8.88, -1.1, 7.83], [-9.33, -2.52, 8.89], [-1.43, 0.61, 9.99], [-2.76, 3.0, 9.57], [-4.16, 0.6, 10.15], [-8.22, -1.76, 10.34], [-2.78, 0.01, 11.24], [-6.78, -0.77, 12.35], [-2.73, 1.61, 12.17], [-8.1, -3.23, 12.5], [-9.54, -0.77, 12.49], [-0.04, 0.07, 13.56], [-2.86, 3.17, 14.62], [-1.41, 0.74, 14.63], [-8.21, -1.67, 14.78], [-4.18, 0.77, 14.78], [-6.84, -2.33, 15.84], [-2.72, 1.63, 16.9], [-6.77, -0.82, 16.9], [-9.52, -0.82, 17.05], [-8.1, -3.18, 17.05], [-9.59, -2.33, 18.11], [-1.44, 0.77, 19.17], [-2.83, 3.14, 19.18], [-4.15, 0.74, 19.33], [-8.24, -1.63, 19.33], [-2.78, 0.07, 20.39], [-6.78, -0.77, 21.45], [-2.71, 1.59, 21.45], [-8.09, -3.22, 21.6], [-9.53, -0.77, 21.6], [-8.16, -4.74, 22.66], [-2.86, 3.17, 23.72], [-1.41, 0.74, 23.73], [-8.21, -1.67, 23.88], [-4.18, 0.77, 23.88], [-6.85, -2.33, 24.94], [-2.8, 1.68, 26.11], [-6.78, -0.84, 26.03], [-9.51, -0.74, 26.59], [-8.15, -3.17, 26.09], [-9.53, -2.41, 27.36], [-1.42, 0.51, 28.05], [-2.64, 3.09, 28.85], [-2.95, 0.1, 30.27], [-7.92, -2.04, 28.5], [-1.38, -0.75, 29.54], [-0.3, 0.42, 30.54], [-6.42, -2.27, 30.54], [-7.54, 1.44, 7.49], [-3.4, -1.1, 7.83], [-6.69, 2.28, 8.89], [-6.91, 0.61, 9.99], [-5.4, -1.8, 9.57], [-9.64, 0.6, 10.15], [-5.58, 3.05, 10.34], [-8.27, 0.01, 11.24], [-1.3, -0.77, 12.35], [-8.22, 1.61, 12.17], [-5.47, 1.57, 12.5], [-4.05, -0.77, 12.49], [-5.53, 0.07, 13.56], [-5.5, -1.63, 14.62], [-6.89, 0.74, 14.63], [-5.57, 3.14, 14.78], [-9.66, 0.77, 14.78], [-4.21, 2.48, 15.84], [-8.21, 1.63, 16.9], [-4.14, 3.99, 16.9], [-4.03, -0.82, 17.05], [-5.47, 1.63, 17.05], [-4.1, -2.33, 18.11], [-6.92, 0.77, 19.17], [-5.47, -1.67, 19.18], [-9.63, 0.74, 19.33], [-5.6, 3.17, 19.33], [-8.27, 0.07, 20.39], [-4.15, 4.03, 21.45], [-8.2, 1.59, 21.45], [-5.45, 1.59, 21.6], [-4.04, -0.77, 21.6], [-5.53, 0.07, 22.66], [-5.5, -1.63, 23.72], [-6.89, 0.74, 23.73], [-5.57, 3.14, 23.88], [-9.66, 0.77, 23.88], [-4.21, 2.46, 24.94], [-5.41, -3.12, 26.06], [-4.09, 3.95, 26.02], [-3.83, -0.86, 26.26], [-5.47, 1.55, 26.13], [-4.03, -2.38, 27.28], [-7.36, 0.78, 28.36], [-5.2, -1.15, 28.38], [-8.27, -0.47, 30.63], [-5.37, 2.77, 28.53], [-6.79, -0.75, 29.46], [-5.68, 0.43, 30.48], [-4.28, 2.77, 30.94], [-10.28, -0.01, 52.68], [-6.19, 2.34, 52.68], [-7.89, 0.53, 52.79], [-1.72, -0.63, 52.78], [-5.28, -1.34, 52.11], [-2.1, 2.55, 52.09], [-7.38, -2.58, 52.07], [-4.19, 1.31, 52.05], [-6.32, -1.96, 51.48], [-3.15, 1.96, 51.47], [-1.78, -0.51, 51.41], [-7.82, 0.42, 51.43], [-0.75, 0.09, 50.72], [-6.8, 1.04, 50.74], [-2.75, -1.16, 50.68], [-8.85, -0.12, 50.7], [-3.12, 1.95, 50.06], [-6.32, -1.92, 50.08], [-8.77, -2.42, 49.92], [-4.73, 0.02, 49.92], [-8.14, 1.29, 48.48], [-4.02, 3.59, 48.45], [-5.67, 1.67, 48.29], [-7.74, -4.07, 48.28], [-3.18, 0.09, 47.76], [-7.98, -0.99, 47.74], [-5.09, -1.28, 47.67], [-1.88, 2.58, 47.65], [-4.08, -0.62, 47.03], [-9.01, -1.52, 47.02], [-7.73, -4.02, 46.9], [-5.65, 1.69, 46.91], [-6.72, -3.36, 46.26], [-4.66, 2.4, 46.28], [-0.52, 0.08, 46.17], [-6.68, 1.15, 46.19], [-8.99, -1.49, 45.64], [-4.09, -0.56, 45.65], [-6.52, -1.11, 45.5], [-2.5, 1.36, 45.53], [-5.86, 2.62, 44.11], [-9.89, 0.15, 44.09], [-3.4, 3.0, 43.97], [-5.45, -2.74, 43.96], [-0.9, 1.44, 43.44], [-5.71, 0.36, 43.42], [-2.82, 0.07, 43.35], [-7.72, -0.88, 43.33], [-1.81, 0.73, 42.71], [-6.73, -0.18, 42.7], [-5.46, -2.67, 42.59], [-3.38, 3.04, 42.6], [-4.44, -2.02, 41.95], [-2.39, 3.74, 41.97], [-6.36, -3.38, 41.86], [-4.4, 2.5, 41.87], [-6.71, -0.14, 41.32], [-1.81, 0.79, 41.33], [-4.24, 0.24, 41.19], [-8.34, -2.1, 41.21], [-3.59, 3.97, 39.79], [-7.61, 1.49, 39.77], [-9.24, -0.46, 39.66], [-3.18, -1.39, 39.65], [-6.74, -2.02, 39.12], [-3.43, 1.7, 39.11], [-8.66, -3.39, 39.04], [-5.45, 0.47, 39.02], [-7.65, -2.73, 38.39], [-4.45, 1.17, 38.38], [-3.18, -1.32, 38.27], [-9.22, -0.42, 38.28], [-2.16, -0.67, 37.63], [-8.23, 0.29, 37.65], [-4.15, -1.98, 37.58], [-10.25, -0.95, 37.56], [-4.45, 1.22, 37.01], [-7.64, -2.69, 37.02], [-1.99, 1.59, 36.85], [-6.09, -0.74, 36.91], [-9.47, 0.49, 35.44], [-5.37, 2.84, 35.43], [-6.97, 0.87, 35.35], [-1.01, 0.03, 35.33], [-4.5, -0.79, 34.95], [-9.37, -1.79, 34.8], [-6.42, -2.08, 34.65], [-3.33, 1.96, 34.59], [-5.38, -1.36, 34.08], [-2.23, 2.51, 33.97], [-1.02, 0.1, 33.93], [-6.94, 0.87, 33.96], [-8.02, -4.17, 33.38], [-5.94, 1.58, 33.38], [-2.11, -0.44, 33.32], [-7.98, 0.24, 33.36], [-2.05, 2.41, 32.64], [-5.37, -1.14, 32.75], [-7.8, -1.98, 32.54], [-3.96, 0.78, 32.33]], "largest_force_eV_per_A": 0.047}, "notes_on_the_results": {"warnings": ["Alone, the slab of PdF₄ has states deep in its gap, as a face that isn't fully reconstructed does. Its bare levels, the dipole and the work may therefore be far from a real surface's, and so may the line-up where the crystals hardly bond.", "The joined cell has next to no gap in r²SCAN, so the offsets depend on how the states there are filled.", "The joined cell has rearranged, moving an atom of F in PdF₄ by 3.5 Å, and another search could end elsewhere.", "Alone, the slab of PdF₄ has rearranged, moving an atom of F by 2.1 Å. Its bare levels are that slab's, and the work is measured against it.", "The calculated cell of PdF₄ differs in shape from its measured one by over 5%, so the fit and the strains may not be the real crystal's."]}, "run_times": ["structure search with the learned potential PET-MAD and D3 (200 atoms): 881 s on 16 vCPUs (AMD EPYC).", "r²SCAN+rVV10 potentials and edges of a bulk crystal in our DFT code, 2 runs (10 to 20 atoms): 9 to 11 s each on 16 vCPUs (AMD EPYC, Intel Xeon).", "HSE06 band edges of a bulk crystal in our DFT code (10 atoms): 19 s on 16 vCPUs (Intel Xeon).", "HSE06 band edges of a bulk crystal in our DFT code (20 atoms): 146 s on 16 vCPUs (AMD EPYC).", "r²SCAN+rVV10 relaxation of a slab in our DFT code, 3 runs (100 to 200 atoms): 93 to 631 s each on 16 vCPUs (AMD EPYC, Intel Xeon).", "r²SCAN+rVV10 single point of a slab in our DFT code, 3 runs (100 to 200 atoms): 48 to 256 s each on 16 vCPUs (Intel Xeon)."]}